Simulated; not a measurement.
{"material": "amorphous Sb₄₂Te₅₈", "family": "infrared chalcogenide glasses", "design": {"base": "Te", "second": "Sb", "second_percent": 42, "third": null, "third_percent": 0, "fourth": null, "fourth_percent": 0}, "nominal_atomic_percent": {"Sb": 42.0, "Te": 58.0}, "method": "One cell of this glass, which learned potentials quenched from the melt and DFT then relaxed. One cell's values scatter about the glass's. The melts were cooled under a load, which was chosen to bring six trial glasses near their measured densities. So fast a quench leaves more disorder than a real glass has, and the composition may really crystallise or unmix. VASP then calculated the cells in r²SCAN+rVV10 at one k-point, without spin. A cell counts as relaxed if no force is over 0.15 eV/Å. A learned potential proposes how the ions follow a strain or a field, and directions in which it slides are pinned. That can leave one cell's modulus a fifth too high. The moduli are Voigt's averages, an upper bound. Neighbours are counted within 0.4 Å of the sum of their covalent radii but not across four-membered rings, and their means are over the atoms. The mean bond length averages each kind of bond's median. The formation energy is from the elements' crystals and molecules, whose runs had their own cutoff and k-meshes, with no correction. The electrons' responses are plain r²SCAN's. The spectrum is of independent electrons on a finer mesh, with the empty bands raised by HSE06's shift. Tauc's line is fitted where α is 100,000 to 400,000 per cm. The index is at 1550 nm, from that spectrum alone. The index leaves out the defects' absorption, below the Tauc gap or under 0.25 eV in r²SCAN. A nearly gapless cell's index can be a fifth from the others'.", "check_against_measurements": {"summary": "Against measurements on chalcogenide films and glasses, this method's mean error, and its root-mean-square error in a change, were: density 3% low and 4% (32 cases, and 1 with no value); Young's modulus 14% low and 20% (32 cases); index 7% high and 11% (18 cases); dielectric constant κ 4% high and 24% (8 cases, and 2 with no value); Tauc gap 22% low and 29% (27 cases). Over amorphous materials of all sorts, they were 1% high and 2% for 50 bond lengths, and 1% high and 13% for 53 coordination numbers. Between like materials the Tauc gap did no better than predicting no change. There were too few cases to judge dielectric constant κ. No formation energy or thermal conductivity was compared.", "properties": {"density": {"bar": "met", "least_change_taken_as_resolved": "10%"}, "Young's modulus": {"bar": "missed, with an error in a change of 20%, against a bar of 13% and 44% for predicting no change", "least_change_taken_as_resolved": "22%"}, "refractive index": {"bar": "missed, with an error in a change of 11%, against a bar of 3.5% and 22% for predicting no change", "least_change_taken_as_resolved": "13%"}, "mean bond length": {"bar": "missed, with an error in a change of 2.7% among films, against a bar of 2% and 22% for predicting no change", "least_change_taken_as_resolved": "4%"}, "mean coordination number": {"bar": "missed, with an error in a change of 13% (15% among films), against a bar of 10% and 69% for predicting no change", "least_change_taken_as_resolved": "17%"}}, "failed": {"Tauc gap, between like materials": "an error in a change of 29%, against a bar of 9% and 24% for predicting no change"}}, "atoms_in_the_cell": {"Sb": 42, "Te": 58}, "density_g_per_cm3": 5.896, "youngs_modulus_gpa": 22.023, "mean_coordination": 2.62, "mean_bond_length_angstrom": 2.907, "formation_energy_ev_per_atom": -0.01, "refractive_index": 5.076, "tauc_gap_ev": 0.742, "bulk_modulus_gpa": 19.136, "shear_modulus_gpa": 8.417, "hse06_gap_between_levels_at_gamma_ev": 0.852, "failures": ["It gave no response to a field. The electrons didn't reach self-consistency."], "structure_from_the_learned_potential": {"cubic_cell_side_angstrom": 15.007, "positions_angstrom": {"Sb": [[1.85, 3.868, 12.363], [8.678, 10.015, 4.501], [2.305, 11.088, 5.636], [1.746, 14.667, 7.925], [14.89, 14.579, 4.124], [6.728, 4.643, 2.291], [5.736, 3.974, 5.885], [7.022, 5.078, 13.008], [2.122, 0.55, 0.959], [10.936, 7.33, 8.743], [5.84, 8.749, 13.364], [9.48, 6.439, 6.391], [4.764, 1.274, 12.741], [7.246, 0.037, 8.662], [0.532, 10.849, 1.821], [9.211, 6.957, 14.794], [2.178, 7.081, 6.193], [5.495, 11.712, 2.154], [13.672, 7.197, 11.005], [10.614, 1.389, 9.335], [13.203, 10.943, 13.063], [10.771, 9.409, 0.137], [13.953, 4.772, 7.926], [13.724, 6.016, 13.676], [12.537, 10.835, 4.896], [3.912, 7.629, 3.834], [10.016, 12.921, 7.172], [0.599, 4.28, 1.863], [14.891, 10.783, 9.294], [6.093, 6.498, 9.331], [10.326, 3.186, 0.176], [4.148, 14.821, 4.992], [7.877, 10.135, 9.71], [12.756, 14.669, 7.734], [13.065, 6.188, 4.313], [8.259, 0.272, 12.399], [3.09, 11.931, 13.356], [4.481, 14.106, 14.659], [14.783, 14.475, 11.524], [4.43, 1.37, 2.518], [7.415, 0.375, 1.955], [11.979, 14.519, 14.924]], "Te": [[2.483, 12.948, 2.961], [11.064, 1.374, 12.947], [9.525, 5.586, 2.19], [0.581, 12.886, 14.282], [7.255, 12.366, 7.411], [1.687, 1.377, 5.541], [7.983, 4.594, 7.922], [1.722, 12.745, 10.322], [14.233, 3.23, 13.135], [14.461, 1.375, 9.237], [0.415, 4.6, 4.657], [10.169, 12.501, 4.3], [3.92, 12.813, 7.319], [4.896, 10.148, 4.686], [5.777, 14.011, 10.984], [13.249, 12.343, 2.448], [4.137, 8.24, 11.154], [5.255, 6.356, 14.827], [14.834, 12.774, 6.753], [10.705, 5.268, 13.126], [13.41, 7.519, 7.253], [7.447, 2.682, 14.684], [14.526, 1.333, 1.877], [9.395, 1.121, 6.796], [10.549, 12.392, 13.91], [1.638, 6.645, 13.755], [8.115, 7.555, 11.2], [11.811, 4.676, 9.745], [7.873, 2.602, 3.94], [3.719, 5.165, 7.649], [11.082, 9.168, 12.248], [6.518, 6.638, 4.479], [2.433, 1.223, 11.133], [3.259, 3.006, 14.752], [7.057, 13.021, 14.814], [11.062, 8.729, 3.594], [7.698, 9.852, 1.88], [9.662, 13.834, 10.3], [10.406, 0.577, 2.035], [4.966, 1.449, 7.327], [5.277, 10.856, 10.831], [3.861, 3.944, 3.459], [2.65, 9.324, 7.908], [8.173, 2.483, 10.591], [11.167, 10.312, 7.735], [0.879, 5.772, 9.859], [12.858, 12.512, 10.468], [12.573, 0.875, 5.221], [0.322, 9.123, 4.175], [6.876, 13.565, 4.135], [12.835, 4.862, 1.669], [0.423, 9.373, 11.775], [13.562, 8.916, 0.326], [3.815, 9.899, 0.236], [1.405, 7.055, 1.457], [5.044, 4.236, 11.182], [11.326, 4.387, 5.615], [6.929, 8.674, 7.543]]}}, "structure_relaxed_by_dft": {"cubic_cell_side_angstrom": 15.219, "positions_angstrom": {"Sb": [[1.906, 4.107, 12.436], [8.807, 10.381, 4.405], [2.311, 11.314, 5.662], [1.693, 14.878, 7.847], [0.008, 14.714, 3.936], [6.352, 4.467, 2.443], [5.618, 4.094, 6.099], [7.292, 4.953, 12.978], [1.375, 0.776, 14.89], [11.025, 7.494, 8.726], [6.153, 8.759, 13.416], [9.585, 6.5, 6.396], [4.807, 1.577, 12.648], [7.734, 0.14, 8.974], [0.524, 10.779, 1.772], [9.353, 7.318, 0.064], [1.992, 7.303, 6.647], [5.523, 11.717, 2.125], [13.753, 7.342, 11.372], [11.134, 1.853, 10.082], [13.341, 11.098, 13.195], [11.226, 9.53, 0.443], [14.007, 4.786, 8.228], [13.937, 6.05, 14.046], [12.9, 10.858, 4.853], [3.67, 7.503, 4.207], [10.308, 12.761, 7.329], [0.949, 4.32, 2.247], [15.167, 11.002, 9.344], [6.22, 6.642, 9.438], [10.189, 3.383, 0.44], [4.422, 0.278, 5.144], [7.939, 10.373, 9.776], [12.639, 15.098, 7.319], [13.356, 6.395, 4.299], [8.867, 0.028, 12.83], [2.988, 11.795, 13.53], [4.413, 14.208, 14.328], [15.045, 14.718, 11.499], [3.475, 0.147, 1.565], [7.283, 0.351, 2.111], [11.889, 14.65, 0.238]], "Te": [[2.658, 13.003, 2.896], [11.397, 1.477, 13.462], [9.386, 5.663, 2.294], [0.555, 12.857, 14.584], [7.52, 12.445, 7.57], [1.649, 1.349, 5.487], [8.122, 4.741, 8.108], [1.787, 12.973, 10.388], [14.538, 3.305, 13.247], [14.441, 1.294, 9.187], [0.553, 4.98, 5.005], [10.509, 12.721, 4.446], [4.047, 13.335, 7.032], [4.786, 10.058, 4.682], [6.118, 14.368, 11.104], [13.443, 12.312, 2.411], [4.288, 8.611, 11.296], [5.543, 6.341, 14.754], [15.04, 12.951, 6.783], [10.717, 5.388, 13.638], [13.604, 7.544, 7.475], [7.479, 2.618, 14.849], [14.725, 1.336, 1.712], [10.334, 1.67, 7.358], [10.429, 12.757, 14.081], [1.519, 6.765, 13.95], [8.19, 7.61, 11.371], [11.866, 4.859, 10.083], [7.737, 2.564, 4.09], [3.619, 5.301, 7.869], [11.229, 9.238, 12.675], [6.396, 6.723, 4.296], [2.445, 1.424, 11.067], [3.295, 3.038, 14.89], [6.884, 13.163, 15.039], [11.148, 8.795, 3.79], [7.984, 10.141, 1.771], [9.999, 14.181, 10.373], [10.168, 0.541, 2.225], [4.996, 1.67, 7.568], [5.419, 11.233, 10.962], [3.91, 3.461, 3.755], [2.683, 9.819, 8.089], [8.465, 2.39, 10.914], [11.619, 10.379, 7.93], [0.731, 5.892, 10.114], [13.084, 12.67, 10.743], [13.025, 1.097, 4.863], [0.338, 9.281, 4.336], [6.97, 13.685, 4.252], [13.302, 4.702, 1.948], [0.312, 9.572, 11.928], [13.961, 8.78, 0.461], [3.941, 9.927, 0.237], [2.096, 6.883, 1.478], [5.196, 4.113, 11.187], [11.591, 4.59, 5.675], [6.854, 8.833, 7.715]]}}, "run_times": ["melt and quench on a learned NEP in LAMMPS, and an anneal on PET-MAD-S 1.6, 6 runs (100 atoms): 1,102 to 1,599 s each on 4 vCPUs (AMD EPYC).", "r²SCAN+rVV10 relaxation in VASP, 6 runs (100 atoms): 582 to 2,059 s each on 16 vCPUs (AMD EPYC, Intel Xeon).", "r²SCAN response to a field in VASP, with no result, 3 runs: 116 to 14,755 s each on 16 vCPUs (AMD EPYC).", "r²SCAN+rVV10 elastic constants in VASP, 6 runs (100 atoms): 936 to 1,760 s each on 16 vCPUs (AMD EPYC, Intel Xeon).", "HSE06 levels in VASP, 4 runs (100 atoms): 153 to 319 s each on 16 vCPUs (AMD EPYC).", "r²SCAN optical spectrum in VASP, 4 runs (100 atoms): 553 to 1,247 s each on 16 vCPUs (AMD EPYC).", "r²SCAN response to a field in VASP (100 atoms): 6,305 s on 16 vCPUs (AMD EPYC)."]}